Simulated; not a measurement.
{"formula": "CaMg3In4", "space_group": "P4/mmm", "property": "optical response and colour of a metal", "method": {"name": "r²SCAN", "program": "dft", "known_error": "In our tests on 21 metals, its reflectance near 633 nm missed the measured one by 4 percentage points in the median, but by 19 to 28 in copper, TiN and AuAl₂, and in an earlier test by 38 in VN."}, "notes": ["The spectrum is that of independent particles, without local fields or spin–orbit coupling. The free electrons' damping isn't calculated, but taken as 0.1 eV. The transitions between bands are smeared by 0.1 eV, and their lifetimes, which would smooth peaks and dips, are left out.", "A reflectance is a flat surface's at normal incidence, and the colour is that of its mirror reflection in daylight. They and ε are means over polarisations. The film is free-standing and has that mean ε, and the sunlight is AM1.5G. The sphere is far smaller than the wavelength, and a value for a range is a mean over photon energy. The dip is the lowest clear local minimum from 390 to 750 nm, and its place is only rough.", "The lowest plasmon is taken as the first energy at which ε₁ rises through zero with an ε₂ under 2, or under 5 if that zero is sharp. The strongest peak of energy loss can lie far higher. Over 8 eV ε₁ often grazes zero, so the plasmon can be many eV wide, and another zero could have counted. Its energy hasn't been tested against measurement."], "structure": {"cell": {"a": 4.957, "c": 7.802}, "sites": [["Ca", "1a", 0, 0, 0], ["Mg", "1b", 0, 0, 0.5], ["Mg", "1c", 0.5, 0.5, 0], ["Mg", "1d", 0.5, 0.5, 0.5], ["In", "4i", 0, 0.5, 0.267]], "relaxed_in": "r²SCAN", "starting_structure": "a calculated one from the Alexandria database"}, "values": {"unscreened_plasma_energy_of_free_electrons_eV": 6.96, "least_unscreened_plasma_energy_over_polarisations_eV": 6.72, "polarisation_of_plasmon_and_onset": "none, as they are those of the mean ε", "lowest_plasmon_eV": 11.37, "interband_onset_eV": null, "reflectance_percent": {"450 nm": 71, "550 nm": 72, "633 nm": 80, "650 nm": 81}, "permittivity_at_633_nm": {"ε1": -19, "ε2": 12}, "dip_in_reflectance": {"wavelength_nm": 450, "reflectance_percent": 71}, "interband_ε2": {"0.5 eV": 107, "0.75 eV": 83, "1 eV": 64, "1.25 eV": 29, "1.5 eV": 16, "2 eV": 11, "3 eV": 9.7, "5 eV": 2.2}, "plasmonic_quality_−ε1/ε2_at_633_nm": 1.6, "colour_CIELAB": {"L*": 89, "a*": 4, "b*": 2, "C*": 4}, "sunlight_absorbed_by_an_opaque_piece_percent": 18, "daylight_through_a_10_nm_film_percent": 26, "width_of_hyperbolic_range_eV": 0.0, "absorption_of_a_small_sphere_in_water_um2_per_um3": {"400 to 700 nm": 13, "700 to 1350 nm": 1.5}, "mean_interband_ε2_from_800_to_2500_nm": 56}, "ground_state": {"method": "r²SCAN", "program": "dft", "energy_above_hull_meV_per_atom": 53, "magnetic_order": "none"}, "notes_on_the_results": {"notes": ["The free electrons' plasma energy is 6.96 eV (7.1 across c and 6.7 along c). With the transitions between bands, the lowest plasmon lies at 11.37 eV, where the mean ε₁ rises through zero and ε₂, with the free electrons' part, is 0.14.", "The mean ε₂ of the transitions between bands is already over 1 at 0.3 eV, the lowest energy that is looked at, so no onset is given. A clear window, in which it stays under 1 just above the plasmon, is looked for only where the plasmon lies under 5 eV.", "The absorption of a small sphere of it in water has no strong, clear peak between 0.5 and 5 eV, but rises to 131 μm² per μm³ by 5 eV. The sphere's plasmon needs ε₁ near −3.5 and a small ε₂."]}, "run_times": {"this_property": ["r²SCAN single point with independent-particle optics (8 atoms, 288 k-points, 144-point k-mesh for the optics, 107 bands, k·p interpolation between the k-points): 76 s on 4 vCPUs (AMD EPYC)."]}}